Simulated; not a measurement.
{"formula": "Bi4ZnO9", "space_group": "P2/c", "property": "relaxed structure and formation energy", "method": {"name": "r²SCAN", "program": "dft", "known_error": "On oxides and halides in our tests, it missed measured formation enthalpies by 0.07 eV per atom and volumes by 1% on average. Its competing phases and elements may have used any of our builds. Put on one zero, their energies agreed within 0.13 meV per atom in nine of ten, but about one magnetic run in fifty ended in another state."}, "notes": ["The values with spin–orbit coupling rest on a further run, with no atom moved. All the others leave it out. In our tests on four compounds of Pb, formation energies lay 0.12 eV per atom below measured enthalpies on average without the coupling, and 0.03 below with it.", "The hull is built from a list of measured and predicted phases of these elements, in the same method. Most of those were relaxed by a learned potential and then loosely by DFT, which in a few left the potential's cell as it was.", "Without spin–orbit coupling, which lowers free atoms of Tl, Pb, Bi and Po, the cohesive energy is too high.", "A label such as Bi1 counts that element's sites, in the structure's order.", "The formation energy is relative to rhombohedral Bi, hcp Zn and O₂ molecules.", "Our list of phases has no other structure of this formula, so none was compared.", "The relaxed crystal is itself among the listed phases, one from the Materials Project.", "The gap of an oxide of Zn, Cd, In or tetravalent Sn in r²SCAN is often half the real one."], "caution": "Some of these results are doubtful; see the notes after them.", "values": {"formation_energy_eV_per_atom": -1.113, "energy_above_hull_meV_per_atom": 64, "cohesive_energy_eV_per_atom": 3.7, "band_gap_eV": 1.65, "gap_is_direct": true, "least_direct_gap_eV": 1.65, "density_g_per_cm3": 8.61, "volume_Å3_per_atom": 14.4, "magnetic_order": "none", "formation_energy_with_spin_orbit_eV_per_atom": -0.977, "band_gap_with_spin_orbit_eV": 1.64, "least_direct_gap_with_spin_orbit_eV": 1.64, "dimensions_of_bonding": 3, "is_polar": false, "nearest_neighbours_Å": {"Zn–O": 1.98, "Bi–O": 2.07}, "neighbours": {"Bi1": "6 O at 2.07 to 2.18 Å [BiO₆ octahedron, angles 74 to 108°]", "Bi2": "6 O at 2.23 to 2.71 Å [1 more O at 3.04 Å]", "Zn": "4 O (2 at 1.98 and 2 at 2.04 Å) [ZnO₄ tetrahedron, angles 95 to 122°]", "O1": "4 Bi (2 at 2.12 and 2 at 2.71 Å, the nearest two 138° apart)", "O2": "3 Bi (1 at 2.12, 1 at 2.18 and 1 at 2.25 Å)", "O3": "1 Zn at 1.98 Å and 2 Bi at 2.08 and 2.39 Å", "O4": "1 Zn at 2.04 Å and 2 Bi at 2.13 and 2.27 Å", "O5": "3 Bi (1 at 2.07, 1 at 2.23 and 1 at 2.53 Å, the nearest two 105° apart)"}, "shortest_distances_of_other_pairs_Å": {"Bi–Zn": 3.37, "Bi–Bi": 3.41}, "lowest_mixture_of_other_formulas": [{"formula": "BiO2", "space_group": "C2/c", "share_of_atoms": 0.857, "formation_energy_eV_per_atom": -1.1, "structure_is_from": "the Materials Project"}, {"formula": "ZnO", "space_group": "P6_3mc", "share_of_atoms": 0.143, "formation_energy_eV_per_atom": -1.636, "structure_is_from": "the Materials Project"}], "energy_above_that_mixture_meV_per_atom": 64}, "structure": {"cell": {"a": 8.088, "b": 5.689, "c": 11.117, "beta": 127.99}, "sites": [["Bi", "4g", 0.205, 0.1853, 0.0628], ["Bi", "4g", 0.3697, 0.2836, 0.8487], ["Zn", "2e", 0, 0.21, 0.25], ["O", "2f", 0.5, 0.0514, 0.25], ["O", "4g", 0.1211, 0.1455, 0.6118], ["O", "4g", 0.1686, 0.3783, 0.2039], ["O", "4g", 0.2404, 0.0011, 0.4133], ["O", "4g", 0.3099, 0.4538, 0.9993]], "relaxed_in": "r²SCAN", "before_relaxation": {"source": "a calculated one from the Materials Project", "space_group": "P2/c", "cell": {"a": 8.163, "b": 5.824, "c": 11.313, "beta": 129.07}, "sites": [["Bi", "4g", 0.1982, 0.1898, 0.0545], ["Bi", "4g", 0.3974, 0.2514, 0.8632], ["Zn", "2e", 0, 0.3042, 0.25], ["O", "2f", 0.5, 0.0559, 0.25], ["O", "4g", 0.1292, 0.1336, 0.6203], ["O", "4g", 0.1838, 0.3901, 0.2025], ["O", "4g", 0.2694, 0.0204, 0.4301], ["O", "4g", 0.2757, 0.4532, 0.9668]]}}, "notes_on_the_results": {"notes": ["DFT reaches this structure both by itself and after a learned potential has taken the relaxation's first steps. No distortion of lower symmetry was looked for, except any that an order of spins or orbitals brings, so the crystal may be unstable against one.", "The crystal's relaxation moved far from the starting structure.", "Through its 6 O, each Bi shares edges with 3 Bi, and corners with 5 Bi (Bi–O–Bi 91 to 138°) and 2 Zn. Through its 4 O, Zn shares corners with 8 Bi.", "No moments survive from a start with parallel spins.", "The band gap is direct, at a point near k = (0.37, 0.5, −0.78). The valence bands are as high at the zone-boundary point k = (0.5, 0.5, 0), to within 0.01 eV. Here k is in the reciprocal axes of the conventional cell."]}, "run_times": {"relaxation_and_ground_state": ["The learned potential PET-MAD, first guess at the structure, which DFT may not use (28 atoms): 21 s on 4 vCPUs (AMD EPYC).", "r²SCAN single point, 4 runs (28 atoms): from 15 s (18 k-points) to 57 s (24 k-points, spin-polarised) on 4 vCPUs, summing to 2.6 min.", "r²SCAN relaxation (28 atoms, 24 k-points, 8 steps): 33 s on 4 vCPUs (Intel Xeon 6975P-C).", "r²SCAN relaxation (28 atoms, 18 k-points, 9 steps): 7 s on 16 vCPUs (AMD EPYC 9R45).", "r²SCAN single point with band energies, 3 runs (28 atoms, 24 k-points): from 10 s (bands at 11 k-points) to 20 s (bands at 78 k-points) on 16 vCPUs (AMD EPYC), summing to 44 s.", "r²SCAN+SOC single point with band energies (28 atoms, 18 k-points, bands at 15 k-points): 35 s on 16 vCPUs (AMD EPYC).", "Together these used 37 vCPU-minutes."]}}